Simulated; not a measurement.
{"subject": "Diffusion of Ag in place of Ni, with one Ni vacancy, along the Σ3 (112)[1-10] symmetric tilt boundary of NiAl (CsCl type)", "series": ["Vacancies, alone or with a guest, diffusing along the Σ3 (112)[1-10] symmetric tilt boundary of NiAl (CsCl type), in which the moving element changes", "Diffusion of Ag in place of Ni, with one Ni vacancy, along grain boundaries of NiAl (CsCl type), in which the boundary changes"], "method": "Plane-wave PAW r²SCAN, at a cutoff of 480 eV, with no spin–orbit coupling, zero-point energy, tunnelling or entropy. The periodic cell has 176 sites and one defect, 9.5 Å from its images. Its size is fixed, as are the atoms at its second boundary, 13.0 Å away. The perfect crystal's cell has 128 sites, and meshes that are about as dense. A learned potential proposed the defect's forms and the hops between them, some of several atoms at once, within about 4.5 Å of the boundary. An optimiser of ours then relaxed on r²SCAN's forces the forms that might be lowest, and the forms and saddles of the lowest routes, aiming at 0.03 eV/Å, on 5 k-points and with a Gaussian smearing of 0.25 eV. Those runs had no spin. It passed by those of the host's hops that the potential, corrected by the case's DFT results, put about 0.3 eV or more under their route's top. Hops in which atoms pass from site to site in a ring round the cell, or that take an antisite about half its width from the rest of the defect, were left out. Each relaxed hop was traced from end to end, in steps that move no atom by more than about 1 Å, so a short one may have no points but its ends and its top. No frequencies were calculated. Each energy is a single point on 29 k-points, with a search for lower electronic states, extrapolated from a smearing of 0.15 eV. There the program solves a few k-points and interpolates to the rest, and the search's trials take a coarser mesh. The other methods are such single points on r²SCAN's deciding structures, on 29 k-points, scaled to their own volume of NiAl: PBEsol (360 eV, lengths × 0.9993) and RPBE (360 eV, lengths × 1.0186). Lengths, charges and moments are r²SCAN's. A route is a chain of hops that carries Ag on without end, at least partly along the named direction, and its migration barrier is its highest point over that defect's lowest form. A guest and its vacancy or extra atom travel together, within about half the cell's width, so routes on which they part are left out. Of the host's atoms only Ni was sent from site to site, so forms and routes with antisites weren't sought, though any that turned up count. They could raise or lower the barrier. Each migration barrier counts from the lowest state in its own cell, so where the boundary binds the mover it can have a higher one than the crystal and still carry more.", "known_errors": "In random cases without a gap, a second search, twice as hard and on another potential, changed the easiest direction's value by 0.03 eV on average (2% of the mean value), and by over 0.1 eV in 4 of 32, and the other direction's by 0.02 eV on average (1% of the mean value), and by over 0.1 eV in 3 of 32. In tests, mostly of metals' grain boundaries, a new search in a cell of about twice the area changed the easiest direction's value by 0.15 eV on average (8% of the mean value), and by over 0.1 eV in 7 of 12, and the other direction's by 0.13 eV on average (6% of the mean value), and by over 0.1 eV in 3 of 11. One ordered boundary or interface at 0 K isn't a real one, which is more disordered and has many routes. ", "lab_check": "Too few measurements could be compared to pass or fail our migration barriers in conducting compounds. The mean error of r²SCAN was 1.56 eV for 3 loosely measured activation energies of guests in films of TiN (205% of their size, with all of ours too high). Such measurements disagree widely, and a film may have open gaps between its grains.", "clean_boundary": {"method": "r²SCAN", "crystal": "CsCl type", "sigma": 3, "disorientation_deg": 60.0, "energy_J_m2": 0.427, "excess_volume_A": 0.12, "roomiest_hole_radius_A": 1.81, "roomiest_hole_radius_in_the_bulk_A": 1.6, "repeat_in_coincidence_cells": 1, "found_by": "A search of 1,011 trials on interatomic potentials, ranked by the learned PET-MAD, varied the grains' slide, the boundary's number of atoms and its repeat, at the crystal's composition. r²SCAN relaxed the lowest candidates, and this is the lowest of those that ended soundly, or the simplest that ties with it."}, "doubts": ["Some of these results are doubtful; see the notes after them."], "in_the_perfect_crystal": [{"defect": "Ag in place of Ni, with one Ni vacancy", "searched": {"PET-MAD": {"starts": 20, "forms": 5, "paths": 18}, "r²SCAN": {"forms": 4, "paths": 2}}, "forms": [{"form": "A", "Ag": {"neighbours_A": {"Al": [2.57, 2.57, 2.57, 2.59, 2.59, 2.59, 2.61, 2.64], "Ni": [2.85, 2.85, 2.85, 2.9, 2.9, 2.9]}, "next_atom_beyond_those_A": 4.03, "Voronoi_volume_A3": 13.0, "from_the_nearest_Ni_site_A": 0.04, "Bader_charge_e": -1.63}, "emptiest_Ni_site_before_it_was_emptied": {"neighbours_A": {"Al": [2.48, 2.48, 2.48, 2.48, 2.48, 2.48, 2.48, 2.48], "Ni": [2.86, 2.86, 2.86, 2.86, 2.86, 2.86]}, "next_atom_beyond_those_A": 4.05, "Voronoi_volume_A3": 11.7}, "nearest_atom_to_that_site_now_A": 2.28, "Ag_to_that_A": 4.92, "over_the_lowest_form_eV": {"r²SCAN": 0.0}}, {"form": "B", "Ag": {"neighbours_A": {"Al": [2.59, 2.59, 2.59, 2.59, 2.59, 2.59, 2.6, 2.6], "Ni": [2.87, 2.87, 2.87, 2.87, 2.89, 2.89]}, "next_atom_beyond_those_A": 4.03, "Voronoi_volume_A3": 13.0, "from_the_nearest_Ni_site_A": 0.02, "Bader_charge_e": -1.6}, "emptiest_Ni_site_before_it_was_emptied": {"neighbours_A": {"Al": [2.48, 2.48, 2.48, 2.48, 2.48, 2.48, 2.48, 2.48], "Ni": [2.86, 2.86, 2.86, 2.86, 2.86, 2.86]}, "next_atom_beyond_those_A": 4.05, "Voronoi_volume_A3": 11.7}, "nearest_atom_to_that_site_now_A": 2.37, "Ag_to_that_A": 4.03, "over_the_lowest_form_eV": {"r²SCAN": 0.02}}, {"form": "C", "Ag": {"neighbours_A": {"Al": [2.58, 2.58, 2.58, 2.59, 2.59, 2.59, 2.59, 2.59], "Ni": [2.85, 2.85, 2.85, 2.85, 2.86]}, "next_atom_beyond_those_A": 4.05, "Voronoi_volume_A3": 13.1, "from_the_nearest_Ni_site_A": 0.01, "Bader_charge_e": -1.87}, "emptiest_Ni_site_before_it_was_emptied": {"neighbours_A": {"Al": [2.48, 2.48, 2.48, 2.48, 2.48, 2.48, 2.48, 2.48], "Ni": [2.86, 2.86, 2.86, 2.86, 2.86, 2.86]}, "next_atom_beyond_those_A": 4.05, "Voronoi_volume_A3": 11.7}, "nearest_atom_to_that_site_now_A": 2.43, "Ag_to_that_A": 2.87, "over_the_lowest_form_eV": {"r²SCAN": 0.07}}], "main_hops": [{"hop": 1, "between_forms": ["C", "C"], "atoms_that_move_A": [["Ag", 2.89]], "Ag_at_the_top": {"neighbours_A": {"Al": [2.39, 2.39, 2.39, 2.39]}, "next_atom_beyond_those_A": 3.19, "Voronoi_volume_A3": 16.6}, "top_over_its_two_ends_eV": {"r²SCAN": [1.97, 1.97]}, "top_over_the_lowest_form_eV": {"r²SCAN": 2.05}}, {"hop": 2, "between_forms": ["B", "C"], "atoms_that_move_A": [["Ni", 2.96]], "Ni_at_the_top": {"neighbours_A": {"Al": [2.21, 2.22, 2.3, 2.32]}, "next_atom_beyond_those_A": 2.91, "Voronoi_volume_A3": 15.3}, "top_over_its_two_ends_eV": {"r²SCAN": [2.71, 2.66]}, "top_over_the_lowest_form_eV": {"r²SCAN": 2.73}}], "lowest_route_in_any_direction": {"hops_in_a_repeat": 5, "repeat_A": 2.86, "highest_hop": 2, "migration_barrier_eV": {"r²SCAN": 2.73, "PBEsol": 2.59, "RPBE": 2.33}}}], "at_the_boundary": [{"defect": "Ag in place of Ni, with one Ni vacancy", "searched": {"PET-MAD": {"starts": 76, "forms": 79, "paths": 668}, "r²SCAN": {"forms": 27, "paths": 20}}, "forms": [{"form": "A", "Ag": {"height_A": 0.79, "neighbours_A": {"Al": [2.55, 2.55, 2.56, 2.66, 2.71, 2.71, 2.91, 3.04], "Ni": [2.72, 2.72, 3.09, 3.09]}, "next_atom_beyond_those_A": 3.24, "Voronoi_volume_A3": 15.4, "from_the_nearest_Ni_site_A": 0.48}, "emptiest_Ni_site_before_it_was_emptied": {"height_A": 1.26, "neighbours_A": {"Al": [2.45, 2.45, 2.45, 2.46, 2.51, 2.54, 2.54], "Ni": [2.52, 2.82, 2.85, 2.85, 2.88, 2.88]}, "next_atom_beyond_those_A": 3.54, "Voronoi_volume_A3": 12.0}, "nearest_atom_to_that_site_now_A": 2.05, "Ag_to_that_A": 2.05, "over_the_lowest_form_eV": {"r²SCAN": 0.0}}, {"form": "B", "Ag": {"height_A": 1.16, "neighbours_A": {"Al": [2.54, 2.58, 2.58, 2.62, 2.62, 2.63, 2.63], "Ni": [2.56, 2.84, 2.86, 2.9, 2.9, 2.9]}, "next_atom_beyond_those_A": 3.51, "Voronoi_volume_A3": 13.3, "from_the_nearest_Ni_site_A": 0.1}, "emptiest_Ni_site_before_it_was_emptied": {"height_A": 2.35, "neighbours_A": {"Al": [2.43, 2.43, 2.47, 2.49, 2.49, 2.5, 2.5, 2.52], "Ni": [2.85, 2.85, 2.89, 2.89, 2.9, 2.9]}, "next_atom_beyond_those_A": 4.01, "Voronoi_volume_A3": 11.8}, "nearest_atom_to_that_site_now_A": 2.3, "Ag_to_that_A": 5.2, "over_the_lowest_form_eV": {"r²SCAN": 0.22}}, {"form": "C", "Ag": {"height_A": 1.17, "neighbours_A": {"Al": [2.54, 2.58, 2.58, 2.61, 2.62, 2.62, 2.63], "Ni": [2.56, 2.86, 2.88, 2.89, 2.9, 2.93]}, "next_atom_beyond_those_A": 3.49, "Voronoi_volume_A3": 13.3, "from_the_nearest_Ni_site_A": 0.1}, "emptiest_Ni_site_before_it_was_emptied": {"height_A": 1.26, "neighbours_A": {"Al": [2.45, 2.45, 2.45, 2.46, 2.51, 2.54, 2.54], "Ni": [2.52, 2.82, 2.85, 2.85, 2.88, 2.88]}, "next_atom_beyond_those_A": 3.54, "Voronoi_volume_A3": 12.0}, "nearest_atom_to_that_site_now_A": 2.32, "Ag_to_that_A": 4.04, "over_the_lowest_form_eV": {"r²SCAN": 0.35}}, {"form": "D", "Ag": {"height_A": 1.14, "neighbours_A": {"Al": [2.54, 2.57, 2.6, 2.62, 2.64, 2.65, 2.66], "Ni": [2.56, 2.79, 2.88, 2.89, 2.95]}, "next_atom_beyond_those_A": 3.31, "Voronoi_volume_A3": 14.0, "from_the_nearest_Ni_site_A": 0.17}, "emptiest_Ni_site_before_it_was_emptied": {"height_A": 0.0, "neighbours_A": {"Al": [2.48, 2.48, 2.52, 2.52, 2.55, 2.55, 2.55, 2.55], "Ni": [2.88, 2.88, 2.88, 2.88, 2.89, 2.89]}, "next_atom_beyond_those_A": 4.04, "Voronoi_volume_A3": 12.3}, "nearest_atom_to_that_site_now_A": 2.45, "Ag_to_that_A": 2.74, "over_the_lowest_form_eV": {"r²SCAN": 0.69}}, {"form": "E", "Ag": {"height_A": 1.24, "neighbours_A": {"Al": [2.48, 2.54, 2.72, 2.74, 2.75, 3.0, 3.0], "Ni": [2.55, 2.56, 2.56, 2.62, 2.72, 2.72]}, "next_atom_beyond_those_A": 3.81, "Voronoi_volume_A3": 13.0, "from_the_nearest_Ni_site_A": 2.26}, "antisites": ["Ag on Al, 3.6 Å from the empty site", "Al on Ni, 5.6 Å from the empty site"], "element_of_the_empty_site": "Ni", "emptiest_Ni_site_before_it_was_emptied": {"height_A": 1.26, "neighbours_A": {"Al": [2.45, 2.45, 2.45, 2.46, 2.51, 2.54, 2.54], "Ni": [2.52, 2.82, 2.85, 2.85, 2.88, 2.88]}, "next_atom_beyond_those_A": 3.54, "Voronoi_volume_A3": 12.0}, "nearest_atom_to_that_site_now_A": 0.31, "Ag_to_that_A": 2.7, "host_atoms_well_off_their_sites": 1, "over_the_lowest_form_eV": {"r²SCAN": 1.15}}, {"form": "F", "Ag": {"height_A": 0.05, "neighbours_A": {"Al": [2.55, 2.74, 2.74, 2.85, 2.96, 2.96, 3.05], "Ni": [2.57, 2.59, 2.6, 2.63, 2.66, 2.83]}, "next_atom_beyond_those_A": 3.85, "Voronoi_volume_A3": 14.6, "from_the_nearest_Ni_site_A": 2.39}, "antisites": ["Ag on Al, 2.5 Å from the empty site", "Al on Ni, 4.0 Å from the empty site"], "element_of_the_empty_site": "Ni", "emptiest_Ni_site_before_it_was_emptied": {"height_A": 1.26, "neighbours_A": {"Al": [2.45, 2.45, 2.45, 2.46, 2.51, 2.54, 2.54], "Ni": [2.52, 2.82, 2.85, 2.85, 2.88, 2.88]}, "next_atom_beyond_those_A": 3.54, "Voronoi_volume_A3": 12.0}, "nearest_atom_to_that_site_now_A": 0.23, "Ag_to_that_A": 2.67, "host_atoms_well_off_their_sites": 1, "over_the_lowest_form_eV": {"r²SCAN": 1.21}}, {"form": "G", "Ag": {"height_A": 1.22, "neighbours_A": {"Al": [2.5, 2.54, 2.83, 2.85, 2.85, 2.86, 2.86], "Ni": [2.55, 2.58, 2.58, 2.64, 2.73, 2.73, 3.27]}, "next_atom_beyond_those_A": 4.07, "Voronoi_volume_A3": 13.2, "from_the_nearest_Ni_site_A": 2.33}, "antisites": ["Ag on Al, 3.5 Å from the empty site", "Al on Ni, 5.6 Å from the empty site"], "element_of_the_empty_site": "Ni", "emptiest_Ni_site_before_it_was_emptied": {"height_A": 1.26, "neighbours_A": {"Al": [2.45, 2.45, 2.45, 2.46, 2.51, 2.54, 2.54], "Ni": [2.52, 2.82, 2.85, 2.85, 2.88, 2.88]}, "next_atom_beyond_those_A": 3.54, "Voronoi_volume_A3": 12.0}, "nearest_atom_to_that_site_now_A": 2.16, "Ag_to_that_A": 3.62, "host_atoms_well_off_their_sites": 1, "over_the_lowest_form_eV": {"r²SCAN": 1.25}}], "main_hops": [{"hop": 1, "between_forms": ["C", "F"], "atoms_that_move_A": [["Ag", 2.33], ["Al", 2.31]], "Ag_at_the_top": {"height_A": 0.49, "neighbours_A": {"Ni": [2.43, 2.57, 2.63, 2.88], "Al": [2.53, 2.56, 2.64, 2.68, 2.99, 3.06]}, "next_atom_beyond_those_A": 3.17, "Voronoi_volume_A3": 15.0}, "top_over_its_two_ends_eV": {"r²SCAN": [1.28, 0.42]}, "top_over_the_lowest_form_eV": {"r²SCAN": 1.63}}, {"hop": 2, "between_forms": ["A", "D"], "atoms_that_move_A": [["Ni", 3.08]], "Ni_at_the_top": {"height_A": 0.75, "neighbours_A": {"Al": [2.22, 2.24, 2.43, 2.6], "Ag": [2.48]}, "next_atom_beyond_those_A": 3.0, "Voronoi_volume_A3": 15.5}, "top_over_its_two_ends_eV": {"r²SCAN": [2.61, 1.92]}, "top_over_the_lowest_form_eV": {"r²SCAN": 2.61}}, {"hop": 3, "between_forms": ["E", "G"], "atoms_that_move_A": [["Al", 2.83], ["Ag", 2.46], ["Al", 1.95]], "Ag_at_the_top": {"height_A": 0.3, "neighbours_A": {"Al": [2.52, 2.65, 2.65, 2.65], "Ni": [2.56, 2.56, 2.59, 2.93, 2.94, 2.95]}, "next_atom_beyond_those_A": 3.3, "Voronoi_volume_A3": 15.3}, "top_over_its_two_ends_eV": {"r²SCAN": [1.51, 1.4]}, "top_over_the_lowest_form_eV": {"r²SCAN": 2.66}}, {"hop": 4, "between_forms": ["one that isn't listed", "B"], "atoms_that_move_A": [["Ni", 2.96]], "Ni_at_the_top": {"height_A": 1.5, "neighbours_A": {"Al": [2.2, 2.25, 2.35, 2.47]}, "next_atom_beyond_those_A": 2.74, "Voronoi_volume_A3": 14.9}, "top_over_the_lowest_form_eV": {"r²SCAN": 2.72}}, {"hop": 5, "between_forms": ["D", "B"], "atoms_that_move_A": [["Ni", 2.9]], "Ni_at_the_top": {"height_A": 0.89, "neighbours_A": {"Al": [2.3, 2.32, 2.33, 2.65, 2.81, 2.84, 2.95], "Ni": [2.57, 2.59]}, "next_atom_beyond_those_A": 3.29, "Voronoi_volume_A3": 14.7}, "top_over_its_two_ends_eV": {"r²SCAN": [2.09, 2.55]}, "top_over_the_lowest_form_eV": {"r²SCAN": 2.78}}], "lowest_route_along_[1-10]": {"hops_in_a_repeat": 7, "repeat_A": {"[1-10]": 4.05, "[11-1]": 0.0}, "highest_hop": 2, "migration_barrier_eV": {"r²SCAN": 2.61, "PBEsol": 2.47, "RPBE": 2.26}}, "lowest_route_along_[11-1]": {"hops_in_a_repeat": 20, "repeat_A": {"[1-10]": 0.0, "[11-1]": 4.96}, "highest_hop": 5, "migration_barrier_eV": {"r²SCAN": 2.78, "PBEsol": 2.55, "RPBE": 2.37}}}], "result": {"in the perfect crystal": {"migration_barrier_eV": {"r²SCAN": 2.73, "PBEsol": 2.59, "RPBE": 2.33}}, "along [1-10]": {"migration_barrier_eV": {"r²SCAN": 2.61, "PBEsol": 2.47, "RPBE": 2.26}}, "along [11-1]": {"migration_barrier_eV": {"r²SCAN": 2.78, "PBEsol": 2.55, "RPBE": 2.37}}, "segregation_energy_eV_negative_if_bound": {"r²SCAN": -0.51, "PBEsol": -0.47, "RPBE": -0.47}, "easiest_top_over_the_lowest_state_in_the_perfect_crystal_eV": {"r²SCAN": 2.09, "PBEsol": 2.0, "RPBE": 1.79}, "easiest_direction_less_the_perfect_crystal_eV": {"r²SCAN": -0.12, "PBEsol": -0.12, "RPBE": -0.07}, "agreement": "The methods agree on the sign. In r²SCAN, PBEsol and RPBE the migration barrier is lower along the boundary. They span 0.05 eV, or 42% of the largest.", "with_the_segregation_energy_counted": {"about": "That difference plus the segregation energy is the change in the activation energy of the flux that this defect carries, while it's dilute and in equilibrium with the perfect crystal. A strongly bound one soon fills its sites, and then gains less. Another defect may carry more.", "easiest_direction_less_the_perfect_crystal_eV": {"r²SCAN": -0.64, "PBEsol": -0.59, "RPBE": -0.54}, "agreement": "The methods agree on the sign. In r²SCAN, PBEsol and RPBE that flux has a lower activation energy along the boundary. They span 0.10 eV, or 16% of the largest."}, "log10_rates": {"about": "The common logarithm of (kT/h) exp(−E/kT), per second, with that migration barrier as E. The prefactor is assumed, and entropies and correlation are left out, so it may be off by a few powers of ten. It's for a defect that is already there.", "at_100_C": {"easiest direction": {"r²SCAN": -22.4, "PBEsol": -20.5, "RPBE": -17.6, "spread": 4.8}, "perfect crystal": {"r²SCAN": -24.0, "PBEsol": -22.1, "RPBE": -18.6, "spread": 5.4}}, "at_400_C": {"easiest direction": {"r²SCAN": -6.4, "PBEsol": -5.3, "RPBE": -3.8, "spread": 2.6}, "perfect crystal": {"r²SCAN": -7.3, "PBEsol": -6.2, "RPBE": -4.3, "spread": 3.0}}}}, "structures": {"of": "Ag in place of Ni, with one Ni vacancy, at the boundary, relaxed in r²SCAN", "cell_A": [[8.0999, 4.9602, 0.0], [-8.0999, 4.9602, 0.0], [0.0, 0.0, 25.9508]], "boundary_at_z_A": 12.98, "symbols": "Al Al Al Al Al Al Al Al Al Al Al Al Ni Ni Ni Ni Ni Ni Ni Ni Ni Ni Ni Ni Al Al Al Al Al Al Al Al Al Al Al Al Al Al Al Al Al Al Al Al Al Al Al Al Al Al Al Al Al Al Al Al Al Al Al Al Al Al Al Al Al Al Al Al Al Al Al Al Al Al Al Al Al Al Al Al Al Al Al Al Al Al Al Al Al Al Al Al Al Al Al Al Al Al Al Al Ni Ni Ni Ni Ni Ni Ni Ni Ni Ni Ni Ni Ni Ni Ni Ni Ni Ni Ni Ni Ni Ni Ni Ni Ni Ni Ni Ni Ni Ni Ni Ni Ni Ni Ni Ni Ni Ni Ni Ni Ni Ni Ni Ni Ni Ni Ni Ni Ni Ni Ni Ni Ni Ni Ni Ni Ni Ni Ni Ni Ni Ni Ni Ni Ni Ni Ni Ni Ni Ni Ni Ni Ni Ni Ag", "lowest_form_A": [[-1.01, 5.8, 0.0], [-3.04, 7.44, 1.31], [-3.04, 7.44, 24.64], [3.04, 0.83, 0.0], [1.01, 2.48, 1.31], [1.01, 2.48, 24.64], [3.04, 5.8, 0.0], [1.01, 7.44, 1.31], [1.01, 7.44, 24.64], [7.09, 5.8, 0.0], [5.06, 7.44, 1.31], [5.06, 7.44, 24.64], [-1.01, 8.28, 0.0], [-3.04, 9.89, 1.26], [-3.04, 9.89, 24.69], [3.04, 3.32, 0.0], [1.01, 4.93, 1.26], [1.01, 4.93, 24.69], [3.04, 8.28, 0.0], [1.01, 9.89, 1.26], [1.01, 9.89, 24.69], [7.09, 8.28, 0.0], [5.06, 9.89, 1.26], [5.06, 9.89, 24.69], [-1.01, 9.1, 2.38], [-3.04, 5.8, 3.56], [-1.01, 7.46, 4.72], [-3.04, 9.13, 5.9], [-1.01, 5.81, 7.06], [-3.04, 7.48, 8.24], [-1.01, 9.15, 9.39], [-3.05, 5.84, 10.58], [-1.01, 7.58, 11.65], [-3.05, 9.09, 12.97], [-1.01, 7.32, 14.24], [-3.01, 5.72, 15.33], [-1.01, 9.07, 16.52], [-3.04, 7.4, 17.7], [-1.01, 5.75, 18.88], [-3.04, 9.08, 20.04], [-1.01, 7.43, 21.22], [-3.04, 5.78, 22.39], [-1.01, 9.09, 23.56], [3.04, 4.14, 2.38], [1.01, 0.84, 3.56], [3.04, 2.5, 4.72], [1.01, 4.17, 5.91], [3.04, 0.85, 7.06], [1.01, 2.52, 8.24], [3.04, 4.17, 9.4], [1.01, 0.86, 10.58], [3.03, 2.52, 11.66], [1.18, 4.08, 13.03], [3.05, 2.43, 14.29], [1.0, 0.78, 15.36], [3.06, 4.09, 16.55], [1.01, 2.44, 17.72], [3.04, 0.79, 18.88], [1.01, 4.12, 20.03], [3.04, 2.47, 21.23], [1.01, 0.82, 22.39], [3.04, 4.13, 23.57], [3.04, 9.1, 2.38], [1.01, 5.8, 3.56], [3.04, 7.46, 4.72], [1.02, 9.13, 5.9], [3.03, 5.81, 7.06], [1.01, 7.48, 8.24], [3.04, 9.13, 9.4], [1.03, 5.84, 10.58], [3.04, 7.48, 11.66], [1.02, 9.09, 12.97], [3.02, 7.39, 14.29], [0.98, 5.72, 15.33], [3.01, 9.05, 16.55], [1.01, 7.4, 17.7], [3.04, 5.75, 18.88], [1.01, 9.08, 20.04], [3.03, 7.43, 21.23], [1.01, 5.78, 22.39], [3.04, 9.09, 23.57], [7.09, 9.1, 2.38], [5.06, 5.8, 3.56], [7.09, 7.46, 4.72], [5.06, 9.13, 5.91], [7.09, 5.82, 7.06], [5.07, 7.48, 8.24], [7.09, 9.14, 9.41], [5.06, 5.82, 10.58], [7.09, 7.43, 11.68], [4.89, 9.04, 13.03], [7.08, 7.46, 14.28], [5.08, 5.74, 15.36], [7.09, 9.09, 16.5], [5.06, 7.4, 17.72], [7.09, 5.76, 18.88], [5.06, 9.08, 20.03], [7.09, 7.43, 21.22], [5.06, 5.78, 22.39], [7.09, 9.09, 23.57], [-1.01, 6.61, 2.35], [-3.04, 8.3, 3.58], [-1.01, 4.99, 4.73], [-3.04, 6.65, 5.88], [-1.01, 8.29, 7.07], [-3.04, 9.96, 8.23], [-1.01, 6.67, 9.37], [-3.05, 8.31, 10.6], [-3.11, 6.62, 12.97], [-3.01, 8.21, 15.31], [-1.01, 6.59, 16.56], [-3.03, 9.88, 17.71], [-1.01, 8.22, 18.84], [-3.04, 6.6, 20.06], [-1.01, 4.95, 21.21], [-3.04, 8.27, 22.37], [-1.01, 6.6, 23.6], [3.04, 1.65, 2.35], [1.01, 3.34, 3.58], [3.04, 0.03, 4.73], [1.01, 1.69, 5.88], [3.03, 3.32, 7.08], [1.0, 4.99, 8.25], [3.03, 1.67, 9.38], [1.01, 3.36, 10.62], [3.02, 0.08, 11.7], [1.0, 1.64, 12.99], [3.01, 0.0, 14.27], [1.04, 3.25, 15.38], [3.03, 1.6, 16.56], [1.01, 4.92, 17.67], [3.04, 3.26, 18.86], [1.01, 1.65, 20.08], [3.04, -0.01, 21.21], [1.01, 3.32, 22.37], [3.04, 1.64, 23.6], [3.04, 6.61, 2.35], [1.01, 8.3, 3.58], [3.03, 4.99, 4.73], [1.01, 6.65, 5.88], [3.04, 8.28, 7.08], [1.02, 9.96, 8.23], [3.04, 6.63, 9.38], [1.02, 8.31, 10.6], [3.05, 5.04, 11.7], [1.09, 6.62, 12.97], [3.06, 4.96, 14.27], [0.98, 8.21, 15.31], [3.04, 6.56, 16.56], [1.0, 9.88, 17.71], [3.04, 8.22, 18.86], [1.01, 6.6, 20.06], [3.04, 4.95, 21.21], [1.01, 8.28, 22.37], [3.04, 6.6, 23.6], [7.09, 6.61, 2.36], [5.06, 8.3, 3.58], [7.09, 4.98, 4.74], [5.06, 6.65, 5.88], [7.09, 8.29, 7.08], [5.07, 9.95, 8.25], [7.09, 6.66, 9.4], [5.06, 8.32, 10.62], [7.09, 5.04, 11.71], [5.08, 6.6, 12.99], [7.09, 4.96, 14.21], [5.03, 8.21, 15.38], [7.09, 6.59, 16.55], [5.06, 9.88, 17.68], [7.09, 8.23, 18.85], [5.06, 6.61, 20.08], [7.09, 4.95, 21.21], [5.06, 8.27, 22.37], [7.09, 6.6, 23.6], [-1.01, 5.08, 12.19]], "top_of_the_easiest_route_A": [[-1.01, 5.8, 0.0], [-3.04, 7.44, 1.31], [-3.04, 7.44, 24.64], [3.04, 0.83, 0.0], [1.01, 2.48, 1.31], [1.01, 2.48, 24.64], [3.04, 5.8, 0.0], [1.01, 7.44, 1.31], [1.01, 7.44, 24.64], [7.09, 5.8, 0.0], [5.06, 7.44, 1.31], [5.06, 7.44, 24.64], [-1.01, 8.28, 0.0], [-3.04, 9.89, 1.26], [-3.04, 9.89, 24.69], [3.04, 3.32, 0.0], [1.01, 4.93, 1.26], [1.01, 4.93, 24.69], [3.04, 8.28, 0.0], [1.01, 9.89, 1.26], [1.01, 9.89, 24.69], [7.09, 8.28, 0.0], [5.06, 9.89, 1.26], [5.06, 9.89, 24.69], [-1.01, 9.09, 2.38], [-3.04, 5.77, 3.56], [-1.01, 7.42, 4.72], [-3.04, 9.07, 5.9], [-1.01, 5.74, 7.06], [-3.03, 7.38, 8.23], [-1.0, 9.03, 9.4], [-3.07, 5.76, 10.59], [-1.05, 7.37, 11.72], [-3.03, 9.04, 12.98], [-0.84, 7.82, 14.3], [-3.16, 5.85, 15.6], [-1.0, 9.24, 16.56], [-3.04, 7.52, 17.75], [-1.01, 5.86, 18.89], [-3.04, 9.15, 20.05], [-1.01, 7.49, 21.23], [-3.04, 5.81, 22.4], [-1.01, 9.11, 23.57], [3.04, 4.13, 2.38], [1.01, 0.81, 3.56], [3.04, 2.46, 4.72], [1.02, 4.11, 5.9], [3.04, 0.78, 7.06], [1.02, 2.43, 8.24], [3.03, 4.08, 9.4], [1.0, 0.77, 10.58], [3.05, 2.41, 11.67], [1.21, 4.09, 13.04], [3.08, 2.51, 14.34], [1.0, 0.89, 15.39], [3.06, 4.19, 16.57], [0.98, 2.56, 17.75], [3.03, 0.88, 18.94], [1.0, 4.2, 20.04], [3.03, 2.52, 21.24], [1.0, 0.85, 22.4], [3.04, 4.15, 23.57], [3.04, 9.09, 2.38], [1.01, 5.77, 3.56], [3.04, 7.42, 4.72], [1.02, 9.07, 5.9], [3.04, 5.74, 7.05], [1.02, 7.39, 8.24], [3.04, 9.03, 9.39], [1.09, 5.76, 10.55], [3.05, 7.38, 11.66], [1.09, 9.12, 12.98], [3.04, 7.46, 14.3], [0.96, 5.83, 15.32], [3.04, 9.15, 16.61], [1.01, 7.5, 17.73], [3.03, 5.83, 18.9], [1.01, 9.15, 20.06], [3.03, 7.47, 21.25], [1.01, 5.81, 22.4], [3.04, 9.11, 23.58], [7.09, 9.09, 2.38], [5.07, 5.77, 3.56], [7.09, 7.42, 4.71], [5.06, 9.07, 5.9], [7.09, 5.74, 7.05], [5.08, 7.39, 8.23], [7.1, 9.01, 9.33], [5.08, 5.73, 10.58], [7.1, 7.18, 11.7], [4.86, 9.04, 12.96], [7.1, 7.69, 14.27], [5.08, 5.86, 15.37], [7.07, 9.23, 16.53], [5.06, 7.51, 17.72], [7.08, 5.86, 18.89], [5.06, 9.14, 20.09], [7.08, 7.49, 21.24], [5.06, 5.8, 22.4], [7.09, 9.11, 23.57], [-1.01, 6.6, 2.35], [-3.04, 8.27, 3.58], [-1.01, 4.94, 4.73], [-3.04, 6.6, 5.88], [-1.01, 8.21, 7.08], [-3.03, 9.86, 8.24], [-1.01, 6.56, 9.4], [-3.04, 8.23, 10.58], [-1.95, 5.99, 13.73], [-2.98, 8.31, 15.34], [-1.02, 6.74, 16.51], [-3.04, 10.0, 17.73], [-1.01, 8.34, 18.87], [-3.03, 6.67, 20.09], [-1.01, 5.01, 21.23], [-3.04, 8.3, 22.37], [-1.01, 6.62, 23.6], [3.04, 1.64, 2.35], [1.02, 3.31, 3.58], [3.04, -0.01, 4.73], [1.02, 1.64, 5.88], [3.04, 3.24, 7.09], [1.02, 4.91, 8.23], [3.03, 1.59, 9.4], [1.01, 3.25, 10.63], [3.0, -0.03, 11.64], [1.08, 1.66, 13.01], [3.03, 0.08, 14.29], [1.05, 3.36, 15.41], [2.96, 1.72, 16.63], [0.99, 5.04, 17.68], [3.02, 3.35, 18.89], [1.0, 1.72, 20.09], [3.03, 0.04, 21.25], [1.01, 3.35, 22.37], [3.04, 1.65, 23.6], [3.04, 6.6, 2.35], [1.02, 8.27, 3.58], [3.04, 4.95, 4.72], [1.02, 6.6, 5.88], [3.04, 8.21, 7.08], [1.02, 9.86, 8.23], [3.07, 6.55, 9.37], [1.0, 8.21, 10.64], [3.09, 4.92, 11.7], [1.05, 6.61, 12.96], [3.08, 5.02, 14.27], [1.11, 8.33, 15.42], [3.03, 6.64, 16.58], [1.01, 9.99, 17.75], [3.04, 8.3, 18.92], [1.01, 6.68, 20.07], [3.03, 5.0, 21.22], [1.01, 8.31, 22.38], [3.04, 6.61, 23.6], [7.09, 6.6, 2.34], [5.06, 8.27, 3.57], [7.09, 4.94, 4.73], [5.07, 6.59, 5.88], [7.1, 8.2, 7.04], [5.07, 9.86, 8.24], [7.09, 6.54, 9.38], [5.08, 8.22, 10.6], [7.09, 4.81, 11.73], [5.05, 6.6, 12.98], [7.1, 5.25, 14.17], [5.05, 8.37, 15.34], [7.07, 6.75, 16.52], [5.06, 9.97, 17.82], [7.07, 8.33, 18.88], [5.05, 6.67, 20.08], [7.08, 5.01, 21.22], [5.06, 8.3, 22.39], [7.08, 6.62, 23.6], [-0.93, 4.77, 11.83]]}, "notes_on_the_results": {"doubts": ["For Ag in place of Ni, with one Ni vacancy, at the boundary: in this narrow cell it can travel through its periodic image, by a closed row of displaced atoms or by leaving a part of itself behind, which is no lone defect's route. Such forms, and the hops whose proposed paths do so, were set aside. ", "For Ag in place of Ni, with one Ni vacancy, at the boundary: at its highest point along [11-1] the two sides have sheared by 0.8 Å, which one defect couldn't do to a wide boundary, so that barrier may depend on the cell's width.", "For Ag in place of Ni, with one Ni vacancy, at the boundary: its route along [1-10] passes a form with an atom on another element's site, and such routes weren't sought systematically.", "For Ag in place of Ni, with one Ni vacancy, at the boundary: its route along [11-1] passes a form with an atom on another element's site, and such routes weren't sought systematically."]}, "run_times": ["search for forms and paths on the learned potential PET-MAD, 3 runs (175 atoms): 24 to 2,522 s each on 16 vCPUs (AMD EPYC, AMD EPYC 9755, Intel Xeon).", "r²SCAN relaxations of forms, paths and saddles in the DFT code, 18 runs (175 atoms): 13 to 131 s each on one H100.", "force constants on the learned potential PET-MAD, from which DFT's optimiser starts, 16 runs (175 atoms): 34 to 251 s each on 8 vCPUs (AMD EPYC, AMD EPYC 9755, Intel Xeon).", "search for forms and paths on the learned potential PET-MAD, 13 runs (127 to 175 atoms): 3 to 649 s each on 8 vCPUs (AMD EPYC, AMD EPYC 9755, Intel Xeon).", "r²SCAN single point, with a search for lower electronic states, in the DFT code, 17 runs (127 to 175 atoms): 34 to 54 s each on one H100.", "PBEsol stresses of the perfect crystal, for its lattice, in the DFT code (2 atoms): 5 s on 16 vCPUs (AMD EPYC).", "PBEsol single point, with a search for lower electronic states, in the DFT code, 7 runs (127 to 175 atoms): 18 to 29 s each on one H100.", "RPBE stresses of the perfect crystal, for its lattice, in the DFT code (2 atoms): 7 s on 16 vCPUs (AMD EPYC).", "RPBE single point, with a search for lower electronic states, in the DFT code, 8 runs (127 to 175 atoms): 18 to 35 s each on one H100.", "r²SCAN single point, with a search for lower electronic states, in the DFT code, 2 runs (128 to 176 atoms): 32 to 45 s each on one H200.", "PBEsol single point, with a search for lower electronic states, in the DFT code, 2 runs (128 to 176 atoms): 20 to 24 s each on one H200.", "RPBE single point, with a search for lower electronic states, in the DFT code (176 atoms): 21 s on one H200.", "r²SCAN relaxations of forms, paths and saddles in the DFT code, 5 runs (127 atoms): 235 to 752 s each on 8 vCPUs (AMD EPYC 9755)."]}